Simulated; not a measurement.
{"material": "P4/mmm MnIr(101) on P4₂/mnm CrO₂(101)", "family": "joints between two conductors", "design": {"substrate": "CrO2", "film": "MnIr", "fit": 1}, "method": "One abrupt interface between two stoichiometric slabs in vacuum, at 0 K, with the film strained to the substrate. Indices are on the axes of each space group's standard setting. Each crystal was relaxed beforehand in r²SCAN+rVV10 in VASP. The learned potential PET-MAD ranked its faces and endings, and with D3 chose the arrangement, and but for magnetic metals and some other magnets set the film's thinning and inner displacements and each slab's far face, which DFT holds as they are. r²SCAN+rVV10 in our DFT code (PAW, 480 eV, dipole correction) relaxed up to 6 Å on each side of the interface, and the same atoms of each slab alone, for up to three pairs of endings. The values are those of the pair with the highest work of separation less the cost of its two cuts, which is the potential's less what the bare slabs gain in DFT.", "check_against_measurements": {"summary": "The works were compared with published values for 30 pairs. The 6 pairs of solid elements, whose values rest on estimated surface energies, were 0.27 J/m² off (root mean square), but the 24 of a metal on a carbide, nitride or boride, mostly measured as liquid drops and then raised by 28% (the median by which the solid metals' calculated surface energies exceed their liquids' measured surface tensions), were 1.3 J/m² too high on average, and their differences hardly beat predicting none (1.15 against 1.26 J/m²). The work functions of 41 faces, nearly all of elements, were 0.31 eV off, and 0.11 eV too low on average. Works between other compounds, and the distance, are unchecked. About a fifth of the library was added after this comparison: most of its magnets, ordered alloys and semimetals, every crystal of over 24 atoms, and those with Pr, Nd or a noble gas.", "properties": {"work of separation": {"bar": "missed, with an error in a change of 1.18 J/m², against a bar of 0.45 and 1.44 for predicting no change", "least_change_taken_as_resolved": "1.45 J/m²"}, "contact potential": {"bar": "missed, with an error in a change of 0.41 eV, against a bar of 0.30 and 0.82 for predicting no change", "least_change_taken_as_resolved": "0.45 eV"}}}, "warnings": ["r²SCAN often makes a magnetic metal's moments too large, as it may CrO₂'s.", "r²SCAN often makes a magnetic metal's moments too large, as it may MnIr's.", "Only one relative direction of the two magnets' spins was tried.", "Nothing tests how far the two crystals would react in time, or whether this interface could be grown. Other faces, endings or oxygen contents can give very different values."], "substrate": {"formula": "CrO2", "space_group": "P4_2/mnm", "lattice_lengths_A": [4.406, 4.406, 2.914], "face": "(101)", "cells_in_the_ending": 1, "outer_planes_before_relaxing": "O₂, Cr₂ at 0.7 Å, O₂ at 1.5 Å, O₂ at 2.4 Å", "on_the_relaxed_bare_face": "each element's outermost atom lies at a depth of 0.0 Å for O and 0.8 Å for Cr", "bare_work_function_eV": 5.98}, "film": {"formula": "MnIr", "space_group": "P4/mmm", "lattice_lengths_A": [2.728, 2.728, 3.598], "face": "(101)", "cells_in_the_ending": 1, "outer_planes_before_relaxing": "Mn₂Ir₂, Mn₂Ir₂ at 2.2 Å", "on_the_relaxed_bare_face": "each element's outermost atom lies at a depth of 0.0 Å for Mn and 0.1 Å for Ir", "note": "The lattice lengths are the unstrained crystal's, and the bare levels the strained film's.", "bare_work_function_eV": 5.12}, "fit": "2 cells of MnIr(101) on 2 of CrO₂(101), with [010] along [10-1], in 46.6 Å² and 108 atoms; the film is strained by −2.4% and −3.2% in the plane and +3.1% along its normal", "values": {"work_of_separation_J_per_m2": 2.95, "shortest_distance_across_A": 2.0, "contact_potential_eV": -0.87}, "standard_errors": {}, "definitions": {"work_of_separation_J_per_m2": "The energy to part the interface into two relaxed slabs, with the film still strained.", "shortest_distance_across_A": "The shortest distance between an atom of the substrate and one of the film.", "contact_potential_eV": "The film's work function less the substrate's, on the bare faces that join."}, "search": ["the learned potential PET-MAD, with D3's dispersion, relaxed 32 placings, and has a work of separation of 3.79 J/m² for this one", "CrO₂ ends, before relaxing and in one cell of its face, in O₂, Cr₂ at 0.7 Å, O₂ at 1.5 Å, O₂ at 2.4 Å", "MnIr ends, before relaxing and in one cell of its face, in Mn₂Ir₂, Mn₂Ir₂ at 2.2 Å", "MnIr's (101) is (111) on the fcc-like axes that are often used for it", "the potential has no spin, and was given V in place of Cr and V in place of Mn", "in the search, magnetic CrO₂ kept its bulk's structure throughout", "in the search, magnetic MnIr kept its bulk's structure throughout"], "other_endings": [], "bonding": "shortest distance across 2.00 Å (Mn–O, the film's atom first); contacts within 1.17 times their covalent radii and 0.7 Å of both atoms' shortest: Mn–O 17.2 per nm² at 2.00–2.39 Å, Ir–O 8.6 per nm² at 2.12–2.28 Å, Mn–Cr 2.1 per nm² at 2.68 Å, Ir–Cr 4.3 per nm² at 2.87–2.89 Å", "magnetism": ["bulk CrO₂ is ferromagnetic, with 2.3 µB on Cr and 2.0 µB for each formula unit, which came lowest from 7 collinear starts in VASP's r²SCAN before it was relaxed, by 91 meV for each magnetic atom; longer and non-collinear orders weren't tried, and the real crystal's may differ", "in our DFT code's spheres, which differ from VASP's, its magnetic atoms nearest the interface have 2.1 µB on Cr, against 1.7 µB on Cr at the bare face; inside the slab they have 1.9 µB on Cr", "bulk MnIr is antiferromagnetic, with 3.4 µB on Mn, which came lowest from 6 collinear starts in VASP's r²SCAN before it was relaxed, by 252 meV for each magnetic atom; longer and non-collinear orders weren't tried, and the real crystal's may differ", "in our DFT code's spheres, which differ from VASP's, its magnetic atoms nearest the interface have 3.0 to 3.1 µB on Mn, against 3.7 µB on Mn at the bare face; inside the slab they have 3.2 µB on Mn", "MnIr's cells are counted as magnetic ones, and its slab's moments needn't cancel", "with spins started as in the bulk, the joined cell has 43.4 µB, and its parts 40.0"], "moments_of_the_structures_atoms_bohr_magnetons": [-0.28, -0.28, 1.92, 1.92, -0.08, -0.08, -0.12, -0.12, 1.85, 1.85, -0.11, -0.11, -0.1, -0.1, 1.86, 1.87, -0.1, -0.1, -0.1, -0.1, 1.92, 1.9, -0.08, -0.08, -0.04, -0.02, 2.07, 2.06, 0.02, 0.03, -0.28, -0.28, 1.92, 1.92, -0.08, -0.08, -0.12, -0.12, 1.85, 1.85, -0.11, -0.11, -0.1, -0.1, 1.87, 1.87, -0.1, -0.1, -0.1, -0.1, 1.91, 1.91, -0.07, -0.07, -0.03, -0.01, 2.08, 2.09, -0.0, -0.04, 3.67, 0.0, -3.67, -0.0, 3.34, 0.0, -3.34, 0.0, 3.22, -0.01, -3.22, -0.0, 3.19, 0.01, -3.19, 0.02, 3.23, -0.01, -3.22, -0.04, 3.03, -0.02, -2.99, -0.03, 3.67, -0.0, -3.67, -0.0, 3.34, -0.0, -3.34, -0.0, 3.21, 0.0, -3.21, 0.01, 3.22, -0.01, -3.22, -0.0, 3.23, 0.04, -3.23, 0.02, 3.06, -0.07, -3.04, 0.03], "structure": {"cell_A": [[0.0, 5.283, 0.0], [-8.813, 0.0, 0.0], [0.0, 0.0, 38.4]], "symbols": "O O Cr Cr O O O O Cr Cr O O O O Cr Cr O O O O Cr Cr O O O O Cr Cr O O O O Cr Cr O O O O Cr Cr O O O O Cr Cr O O O O Cr Cr O O O O Cr Cr O O Mn Ir Mn Ir Mn Ir Mn Ir Mn Ir Mn Ir Mn Ir Mn Ir Mn Ir Mn Ir Mn Ir Mn Ir Mn Ir Mn Ir Mn Ir Mn Ir Mn Ir Mn Ir Mn Ir Mn Ir Mn Ir Mn Ir Mn Ir Mn Ir", "substrate_atoms": 60, "positions_from_the_learned_potential_A": [[-3.07, 0.04, 7.24], [-3.54, 2.68, 7.24], [-4.41, 1.15, 7.98], [-2.2, 3.79, 7.98], [-1.33, 2.26, 8.71], [-0.87, 4.9, 8.71], [-3.07, 3.71, 9.67], [-3.54, 1.07, 9.67], [-4.41, 4.82, 10.41], [-2.2, 2.18, 10.41], [-1.33, 0.65, 11.14], [-0.87, 3.29, 11.14], [-3.07, 2.1, 12.1], [-3.54, 4.74, 12.1], [-4.41, 3.22, 12.84], [-2.2, 0.57, 12.84], [-1.33, 4.33, 13.57], [-0.87, 1.69, 13.57], [-3.07, 0.5, 14.53], [-3.54, 3.14, 14.53], [-4.41, 1.61, 15.27], [-2.2, 4.25, 15.27], [-1.33, 2.72, 16.0], [-0.87, 0.08, 16.0], [-3.07, 4.17, 16.96], [-3.54, 1.53, 16.96], [-4.41, 0.0, 17.7], [-2.2, 2.64, 17.7], [-1.33, 1.11, 18.43], [-0.87, 3.75, 18.43], [-7.48, 0.04, 7.24], [-7.94, 2.68, 7.24], [0.0, 1.15, 7.98], [-6.61, 3.79, 7.98], [-5.74, 2.26, 8.71], [-5.28, 4.9, 8.71], [-7.48, 3.71, 9.67], [-7.94, 1.07, 9.67], [0.0, 4.82, 10.41], [-6.61, 2.18, 10.41], [-5.74, 0.65, 11.14], [-5.28, 3.29, 11.14], [-7.48, 2.1, 12.1], [-7.94, 4.74, 12.1], [0.0, 3.22, 12.84], [-6.61, 0.57, 12.84], [-5.74, 4.33, 13.57], [-5.28, 1.69, 13.57], [-7.48, 0.5, 14.53], [-7.94, 3.14, 14.53], [0.0, 1.61, 15.27], [-6.61, 4.25, 15.27], [-5.74, 2.72, 16.0], [-5.28, 0.08, 16.0], [-7.48, 4.17, 16.96], [-7.94, 1.53, 16.96], [0.0, 0.0, 17.7], [-6.61, 2.64, 17.7], [-5.74, 1.11, 18.43], [-5.28, 3.75, 18.43], [-6.4, 2.42, 31.16], [-4.2, 1.1, 31.16], [-2.0, 2.42, 31.16], [-4.2, 3.74, 31.16], [-3.6, 2.42, 28.92], [-5.81, 3.74, 28.92], [-8.01, 2.42, 28.92], [-5.81, 1.1, 28.92], [-0.81, 2.42, 26.68], [-7.42, 1.1, 26.68], [-5.21, 2.42, 26.68], [-7.42, 3.74, 26.68], [-6.82, 2.42, 24.44], [-4.62, 1.1, 24.44], [-2.42, 2.42, 24.44], [-4.62, 3.74, 24.44], [-4.02, 2.42, 22.2], [-6.23, 3.74, 22.2], [-8.43, 2.42, 22.2], [-6.23, 1.1, 22.2], [-1.23, 2.42, 19.95], [-3.43, 3.74, 19.95], [-5.63, 2.42, 19.95], [-7.84, 3.74, 19.95], [-2.0, 5.06, 31.16], [-8.61, 3.74, 31.16], [-6.4, 5.06, 31.16], [-8.61, 1.1, 31.16], [-8.01, 5.06, 28.92], [-1.4, 1.1, 28.92], [-3.6, 5.06, 28.92], [-1.4, 3.74, 28.92], [-5.21, 5.06, 26.68], [-3.01, 3.74, 26.68], [-0.81, 5.06, 26.68], [-3.01, 1.1, 26.68], [-2.42, 5.06, 24.44], [-0.21, 3.74, 24.44], [-6.82, 5.06, 24.44], [-0.21, 1.1, 24.44], [-8.43, 5.06, 22.2], [-1.82, 1.1, 22.2], [-4.02, 5.06, 22.2], [-1.82, 3.74, 22.2], [-5.63, 5.06, 19.95], [-7.84, 1.1, 19.95], [-1.23, 5.06, 19.95], [-3.43, 1.1, 19.95]], "relaxed_positions_A": [[-3.07, 0.04, 7.24], [-3.54, 2.68, 7.24], [-4.41, 1.15, 7.98], [-2.2, 3.79, 7.98], [-1.33, 2.26, 8.71], [-0.87, 4.9, 8.71], [-3.07, 3.71, 9.67], [-3.54, 1.07, 9.67], [-4.41, 4.82, 10.41], [-2.2, 2.18, 10.41], [-1.33, 0.65, 11.14], [-0.87, 3.29, 11.14], [-3.07, 2.1, 12.1], [-3.54, 4.74, 12.1], [-4.41, 3.22, 12.84], [-2.2, 0.57, 12.84], [-1.33, 4.33, 13.58], [-0.87, 1.69, 13.58], [-3.09, 0.48, 14.53], [-3.54, 3.12, 14.53], [-4.41, 1.59, 15.25], [-2.22, 4.24, 15.24], [-1.3, 2.75, 16.02], [-0.92, 0.11, 16.04], [-3.09, 4.12, 16.96], [-3.53, 1.47, 16.98], [-4.38, -0.07, 17.64], [-2.22, 2.58, 17.58], [-1.28, 1.12, 18.71], [-1.0, 3.79, 18.61], [-7.48, 0.04, 7.24], [-7.94, 2.68, 7.24], [0.0, 1.15, 7.98], [-6.61, 3.79, 7.98], [-5.74, 2.26, 8.71], [-5.28, 4.9, 8.71], [-7.48, 3.71, 9.67], [-7.94, 1.07, 9.67], [0.0, 4.82, 10.41], [-6.61, 2.18, 10.41], [-5.74, 0.65, 11.14], [-5.28, 3.29, 11.14], [-7.48, 2.1, 12.1], [-7.94, 4.74, 12.1], [0.0, 3.22, 12.84], [-6.61, 0.57, 12.84], [-5.73, 4.33, 13.58], [-5.29, 1.69, 13.58], [-7.49, 0.48, 14.53], [-7.93, 3.12, 14.53], [0.01, 1.59, 15.24], [-6.61, 4.24, 15.25], [-5.71, 2.74, 16.04], [-5.31, 0.1, 16.05], [-7.5, 4.13, 16.97], [-7.95, 1.48, 16.99], [0.0, -0.07, 17.62], [-6.66, 2.6, 17.62], [-5.66, 1.13, 18.71], [-5.38, 3.81, 18.6], [-6.98, 2.31, 31.25], [-4.78, 0.99, 31.25], [-2.58, 2.31, 31.25], [-4.78, 3.63, 31.25], [-4.18, 2.31, 29.01], [-6.39, 3.63, 29.01], [-8.59, 2.31, 29.01], [-6.39, 0.99, 29.01], [-1.39, 2.31, 26.77], [-8.0, 0.99, 26.77], [-5.79, 2.31, 26.77], [-8.0, 3.63, 26.77], [-7.39, 2.31, 24.56], [-5.2, 0.99, 24.58], [-2.99, 2.31, 24.56], [-5.19, 3.63, 24.59], [-4.6, 2.31, 22.42], [-6.8, 3.63, 22.33], [-9.0, 2.32, 22.42], [-6.81, 0.97, 22.36], [-1.81, 2.3, 20.26], [-4.02, 3.64, 20.21], [-6.22, 2.29, 20.24], [-8.41, 3.63, 20.2], [-2.58, 4.95, 31.25], [-9.18, 3.63, 31.25], [-6.98, 4.95, 31.25], [-9.18, 0.99, 31.25], [-8.59, 4.95, 29.01], [-1.98, 0.99, 29.01], [-4.18, 4.95, 29.01], [-1.98, 3.63, 29.01], [-5.79, 4.95, 26.77], [-3.59, 3.63, 26.77], [-1.39, 4.95, 26.77], [-3.59, 0.99, 26.77], [-2.99, 4.95, 24.57], [-0.79, 3.63, 24.59], [-7.4, 4.94, 24.57], [-0.79, 0.98, 24.58], [-9.0, 4.94, 22.4], [-2.4, 0.97, 22.36], [-4.59, 4.94, 22.4], [-2.4, 3.63, 22.34], [-6.25, 4.96, 19.98], [-8.44, 1.0, 20.28], [-1.85, 4.96, 19.98], [-4.03, 1.01, 20.27]], "largest_force_eV_per_A": 0.057}, "run_times": ["structure search with the learned potential PET-MAD and D3 (108 atoms): 90 s on 16 vCPUs (Intel Xeon).", "r²SCAN+rVV10 relaxation of a slab in our DFT code, 4 runs (48 to 108 atoms): 122 to 1,681 s each on 16 vCPUs (AMD EPYC, Intel Xeon).", "r²SCAN+rVV10 single point of a slab in our DFT code (108 atoms): 636 s on 60 vCPUs (AMD EPYC).", "r²SCAN+rVV10 single point of a slab in our DFT code, 2 runs (48 to 60 atoms): 107 to 127 s each on 16 vCPUs (AMD EPYC)."]}